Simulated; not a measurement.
{"formula": "PbSe", "space_group": "Fm-3m", "property": "the optical frequencies, with the atoms that move in each", "method": {"name": "lattice dynamics at Γ, starting from the crystal as relaxed in revPBE", "program": "our DFT code", "run_in": "revPBE", "as_run": ["Our DFT code calculated the vibrations at Γ by perturbation theory in revPBE, for the relaxed crystal."], "by_quantity": ["highest phonon at Γ without LO–TO splitting: revPBE; too near zero to be told from an imaginary frequency"], "in_general": "The harmonic frequencies at the zone centre of the primitive cell are calculated in the ground state's own method and magnetic order, for a metal or an insulator. They leave out the longitudinal shift, anharmonicity and the rest of the zone, so they can't show that a crystal is stable. Against 15 or more crystals' measurements, r²SCAN's and HSE06's highest frequency was typically 2 or 3% off, more if soft. Our DFT code gives the force constants, or VASP the forces on displaced atoms, from which our own scripts take them. The scripts impose the crystal's symmetry and the acoustic sum rule, and find the modes."}, "notes": ["Our DFT code calculated the vibrations at Γ by perturbation theory in revPBE, for the relaxed crystal."], "caution": "Some of these results are doubtful; see the notes after them.", "structure": {"cell": {"a": 6.274}, "sites": [["Pb", "4a", 0, 0, 0], ["Se", "4b", 0.5, 0.5, 0.5]], "relaxed_in": "revPBE", "starting_structure": "a measured one from the Crystallography Open Database"}, "values": {"lowest_optical_vibration_at_Γ_in_cm⁻¹": 7, "highest_vibration_at_Γ_without_the_longitudinal_shift_in_cm⁻¹": 7}, "notes_on_the_results": {"notes": ["Optical vibrations at Γ in cm⁻¹: 7 (×3). Its kinetic energy is 72% Se and 28% Pb. In a polar crystal these are the transverse frequencies.", "The lowest frequency is too near zero to tell whether the crystal would distort, since for such a vibration a real one under 20 cm⁻¹ can't be told from an imaginary one.", "Each element's frequency in cm⁻¹, if one of its atoms moved in every primitive cell, all in step, with the other atoms held, as a root mean square over sites and directions: Pb 3 and Se 6. The root mean square of all the frequencies at Γ, with the three acoustic ones as zero, is 5 cm⁻¹."], "on_the_method": {"caveats": ["The lowest frequency is too near zero to tell whether the crystal would distort, since for such a vibration a real one under 20 cm⁻¹ can't be told from an imaginary one."]}}, "run_times": {"this_calculation": ["Our DFT code, revPBE DFPT Γ-point phonons with their ground state, 2 runs (2 atoms): 9 s (9×9×9 k-mesh) and 23 s (13×13×13 k-mesh) on 4 vCPUs (Intel Xeon)."]}}